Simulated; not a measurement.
{"formula": "Ba4YCu3O9", "space_group": "Pm-3n", "property": "magnetic ground state among collinear orders", "method": {"name": "r²SCAN", "program": "dft", "known_error": "On oxides and halides that come out as metals without a U in our tests, it told rightly whether a magnet has a net moment or is an antiferromagnet in 25 of 44, and gave moments to 32 of 38 that have no magnetic order. Its competing phases and elements may have used any of our builds. Put on one zero, their energies agreed within 0.13 meV per atom in nine of ten, but about one magnetic run in fifty ended in another state."}, "caution": "Some of these results are doubtful; see the notes after them.", "structure": {"cell": {"a": 8.067}, "sites": [["Ba", "8e", 0.25, 0.25, 0.25], ["Y", "2a", 0, 0, 0], ["Cu", "6b", 0, 0.5, 0.5], ["O", "6c", 0.25, 0, 0.5], ["O", "12f", 0.2739, 0, 0]], "relaxed_in": "r²SCAN", "starting_structure": "a calculated one from the Materials Project"}, "values": {"magnetic_order": "none", "kind_of_order_is_decided_in_this_method": true, "net_moment_μB_per_formula_unit": 0.0}, "ground_state": {"method": "r²SCAN", "program": "dft", "energy_above_hull_meV_per_atom": 0}, "notes_on_the_results": {"notes": ["No lower state came from starting with parallel or opposed spins. The relaxation ended with a net 0.36 μB in its cell of 34 atoms, which counts as only a trace, so the final run had no spin.", "By the formula's charges, there are holes on its Cu or its anions, which r²SCAN may spread too far. So the real crystal may have moments or a gap, as most other salts with such holes do in our calculations."]}}